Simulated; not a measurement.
{"formula": "MgCl2·10H2O", "space_group": "C2/m", "property": "Bader charges", "method": {"name": "r²SCAN+rVV10, with Bader's analysis of the density", "program": "our DFT code", "known_error": "In our tests on over 100 crystals, our DFT code's and VASP's mean charges of an element differed by 0.01 e in the median, and by about 0.3 e at most, in perchlorates, where our DFT code's match a calculation with all the electrons."}, "notes": ["Sites are numbered by element in the order of the structure's list, and are given only where an element's atoms differ by 0.05 e or more.", "A Bader charge is not an oxidation state: in a salt it's usually smaller, and in an alloy it also counts how the atoms share the space.", "Our own script averages the atoms' charges, and gives any maximum of the density on a bond between two like atoms of a non-metal or metalloid to those atoms.", "The remaining notes are on the crystal's structure and ground state.", "In a crystal of molecules, the gap in r²SCAN+rVV10 was typically 35 to 45% narrower than by G₀W₀ in our tests."], "values": {"mean_charges_e": {"Mg": 1.78, "O": -1.27, "H": 0.62, "Cl": -0.75}, "charges_of_unlike_sites_e": {"O1": -1.24, "O2": -1.32, "O3": -1.22, "O4": -1.29}, "mean_basin_volumes_Å3": {"Mg": 4.6, "O": 17.3, "H": 1.9, "Cl": 29.8}}, "structure": {"cell": {"a": 10.521, "b": 7.475, "c": 7.856, "beta": 117.05}, "sites": [["Mg", "2a", 0, 0, 0], ["O", "4h", 0, 0.2428, 0.5], ["O", "4i", 0.0614, 0, 0.7861], ["O", "4i", 0.3903, 0, 0.0843], ["O", "8j", 0.1547, 0.1963, 0.1296], ["H", "4i", 0.3163, 0, 0.126], ["H", "4i", 0.4825, 0, 0.1989], ["H", "8j", 0.0472, 0.1016, 0.7], ["H", "8j", 0.0739, 0.3223, 0.4993], ["H", "8j", 0.1435, 0.3063, 0.0548], ["H", "8j", 0.1825, 0.2379, 0.2588], ["Cl", "4i", 0.296, 0, 0.5585]], "relaxed_in": "r²SCAN+rVV10", "starting_structure": "a calculated one from the Materials Cloud three-dimensional crystals database, as copied in the data set Massive Atomic Diversity"}, "ground_state": {"method": "r²SCAN+rVV10", "program": "our DFT code", "energy_above_hull_meV_per_atom": 1, "magnetic_order": "none"}, "run_times": {"this_property": ["Our DFT code, r²SCAN+rVV10 single point with Bader charges (33 atoms, 144 k-points): 14 s on 16 vCPUs (AMD EPYC)."]}}